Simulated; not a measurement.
{"formula": "Mg14CoMnO16", "space_group": "Pmmm", "property": "refractive index and optical absorption", "method": {"name": "r²SCAN+U by independent particles, moved to HSE06's gap, without excitons, local fields, phonons or spin–orbit coupling", "program": "dft", "known_error": "We have no test on magnets, and in our tests on 54 other crystals with direct gaps over 1.2 eV, it missed the refractive index measured below the gap by 3% on average."}, "notes": ["In a magnet one shift for all transitions is crude, and those within an ion's own shell, which colour many such crystals, are missing. Its magnetic order, with its orbitals, has less symmetry than the given structure, and so adds to any difference between polarisations. Domains, or warmth, would average that part out.", "The onsets share the error of HSE06's gap. In our tests on 44 magnetic insulators of 3d metals, HSE06 missed the measured gap, mostly an edge of absorption, by 0.7 eV on average, and was usually too wide.", "The remaining notes are on the crystal's structure and ground state.", "In our tests on oxides, the gap in r²SCAN with a U missed measured ones by 0.5 eV on average, and was about as often too wide as too narrow.", "r²SCAN+U can choose the wrong magnetic order, or give one to a crystal that really has none."], "caution": "The crystal's structure or ground state is in some doubt; see the notes after the results.", "structure": {"cell": {"a": 4.226, "b": 8.458, "c": 8.45}, "sites": [["Mg", "1a", 0, 0, 0], ["Mg", "1c", 0, 0, 0.5], ["Mg", "2o", 0.5, 0.2501, 0], ["Mg", "2p", 0.5, 0.248, 0.5], ["Mg", "2s", 0.5, 0, 0.2496], ["Mg", "2t", 0.5, 0.5, 0.2477], ["Mg", "4u", 0, 0.2489, 0.2486], ["Co", "1e", 0, 0.5, 0], ["Mn", "1g", 0, 0.5, 0.5], ["O", "1b", 0.5, 0, 0], ["O", "1d", 0.5, 0, 0.5], ["O", "1f", 0.5, 0.5, 0], ["O", "1h", 0.5, 0.5, 0.5], ["O", "2m", 0, 0.2454, 0], ["O", "2n", 0, 0.2427, 0.5], ["O", "2q", 0, 0, 0.2493], ["O", "2r", 0, 0.5, 0.2456], ["O", "4v", 0.5, 0.2509, 0.25]], "relaxed_in": "r²SCAN+U (U = 2.3 eV on Co and 1.7 eV on Mn)", "starting_structure": "a calculated one from the Materials Project"}, "values": {"refractive_index_at_long_wavelengths": 1.73, "electronic_permittivity": 3.0, "refractive_index_at_589_nm": 1.75, "refractive_index_at_589_nm_by_polarisation": {"along a": 1.75, "along b": 1.74, "along c": 1.77}, "birefringence_at_long_wavelengths": 0.023, "birefringence_at_589_nm": 0.028, "abbe_number": 54, "onset_of_direct_absorption_at_1_per_μm_eV": 4.91, "onset_above_band_gap_eV": 1.23, "onset_of_direct_absorption_at_10_per_μm_eV": 5.11, "direct_absorption_at_589_nm_per_μm": 0, "efficiency_of_an_ideal_solar_cell_0.5_μm_thick_by_direct_absorption_percent": 0.1}, "ground_state": {"method": "r²SCAN+U", "program": "dft", "energy_above_hull_meV_per_atom": 8, "magnetic_order": "antiferromagnetic"}, "notes_on_the_results": {"notes": ["Every transition is moved up by 1.24 eV, which makes the least direct gap 3.68 eV, as in HSE06. That is also its band gap. The calculated cell, of 64 atoms, is nearly 32 copies of a smaller one, whose bands it folds together, so the least direct gap here may be an indirect gap of that smaller cell.", "The transition across r²SCAN+U's least direct gap is forbidden or nearly so: its Kane energy 2|p|²/m is under 0.01 eV. No transition at that point up to 3.0 eV higher has a mean Kane energy of 1 eV.", "Direct absorption that is under 1 per μm, but can still matter in a thick piece, begins at the least direct gap of 3.68 eV.", "Some polarisation reaches 1 per μm at 4.90 eV, and at 5.94 eV all of them do, a spread of 1.05 eV. By axis, it is first reached at 5.94 eV along a, 5.78 eV along b and 4.90 eV along c. In between, the strongest absorption falls back to 1.5 per μm, at 5.73 eV.", "Up to 11 eV, the mean ε₂, smoothed by 0.1 eV, has a peak of 0.64 at 5.2 eV.", "The remaining notes are on the crystal's structure and ground state.", "The lowest calculated mixture of competing phases rests on the fitted energy of Co, with which that metal's compounds are usually off by 0.1 eV for each of its atoms, and seldom by over 0.3. Alloys and other metal-rich compounds of Co are left out in r²SCAN+U, and one of them might lower the mixture."]}, "run_times": {"this_property": ["HSE06 single point with band energies (64 atoms, 12 k-points, bands at 6 k-points, spin-polarised): 1.8 min on 32 vCPUs (AMD EPYC).", "r²SCAN+U single point with independent-particle optics (64 atoms, 90 k-points, 438 bands, k·p interpolation between the k-points, spin-polarised): 8.2 min on 16 vCPUs (AMD EPYC).", "r²SCAN+U single point with independent-particle optics (64 atoms, 90 k-points, 1 k-point for the optics, 102 empty bands, spin-polarised): 5.9 min on 16 vCPUs (AMD EPYC).", "Together these used 4.7 vCPU-hours."]}}